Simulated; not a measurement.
{"formula": "Ga2Ti2O7", "space_group": "P2_1/c", "property": "refractive index and optical absorption", "method": {"name": "r²SCAN by independent particles, moved to HSE06's gap, without excitons, local fields, phonons or spin–orbit coupling", "program": "dft", "known_error": "In our tests on 54 crystals with direct gaps over 1.2 eV, it missed the refractive index measured below the gap by 3% on average, while Abbe numbers were about a quarter too high, and absorption near the edge was often only half the measured."}, "notes": ["The onsets share the error of HSE06's gap. In our tests on 35 oxides of early transition metals to which it gave over 4 eV, HSE06's gap was always wider than the measured one, mostly an edge of absorption, by 1.0 eV on average.", "The remaining notes are on the crystal's structure and ground state.", "In a wide-gap oxide of Ti, V, Nb, Ta, Mo or W, the gap in r²SCAN is typically 0 to 15% below the measured edge of absorption, by our tests."], "structure": {"cell": {"a": 5.208, "b": 9.813, "c": 5.453, "beta": 98.59}, "sites": [["Ga", "4e", 0.3328, 0.187, 0.6557], ["Ti", "4e", 0.1673, 0.6167, 0.3273], ["O", "2a", 0, 0, 0], ["O", "4e", 0.0962, 0.2239, 0.3457], ["O", "4e", 0.3093, 0.001, 0.647], ["O", "4e", 0.431, 0.7172, 0.5244]], "relaxed_in": "r²SCAN", "starting_structure": "a calculated one from the Alexandria database"}, "values": {"refractive_index_at_long_wavelengths": 1.94, "electronic_permittivity": 3.75, "refractive_index_at_589_nm": 1.98, "refractive_index_at_589_nm_by_polarisation": {"at 36° from c": 1.91, "at 27° from a": 2.0, "along b": 2.02}, "birefringence_at_long_wavelengths": 0.096, "birefringence_at_589_nm": 0.106, "abbe_number": 33, "onset_of_direct_absorption_at_1_per_μm_eV": 5.29, "onset_above_band_gap_eV": 0.26, "onset_of_direct_absorption_at_10_per_μm_eV": 5.62, "direct_absorption_at_589_nm_per_μm": 0, "efficiency_of_an_ideal_solar_cell_0.5_μm_thick_by_direct_absorption_percent": 0.0}, "ground_state": {"method": "r²SCAN", "program": "dft", "energy_above_hull_meV_per_atom": 97, "magnetic_order": "none"}, "notes_on_the_results": {"notes": ["Every transition is moved up by 1.27 eV, which makes the least direct gap 5.07 eV, as in HSE06. The band gap in HSE06 is 5.03 eV, and without phonons nothing is absorbed between the two.", "The transition across r²SCAN's least direct gap, at Γ, is weak: its Kane energy 2|p|²/m is 0.07 eV, as a mean over polarisations. The first transition at that point whose mean Kane energy is 1 eV or more lies 1.03 eV higher.", "Some polarisation reaches 1 per μm at 5.18 eV, and at 5.46 eV all of them do, a spread of 0.28 eV. The first polarisation lies at 27° from a and the last at 41° from c, 84° apart.", "Up to 12 eV, the mean ε₂, smoothed, has a peak of 5.3 at 9.0 eV."]}, "run_times": {"this_property": ["HSE06 single point with band energies (22 atoms, 18 k-points, bands at 1 k-point): 27 s on 16 vCPUs (AMD EPYC).", "r²SCAN single point with independent-particle optics, 2 runs (22 atoms, 60 k-points): 27 s (1 k-point for the optics, 57 empty bands) and 8.0 min (82 empty bands) on 4 vCPUs (AMD EPYC).", "Together these used 41 vCPU-minutes."]}}